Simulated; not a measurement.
{"formula": "Ti4V2Mo", "space_group": "R-3m", "property": "orbital make-up of the electronic states", "method": {"name": "r²SCAN, with Löwdin's projections of the states", "program": "our DFT code", "known_error": "In our tests on 61 crystals, our DFT code and VASP agreed within 0.05 eV on a centre and 1 point on a share nine times in ten, but another choice of orbitals often changes a share by 10 to 60% of itself, and typically moves a centre by 0.1 eV, or by 0.3 for an early metal's d and 0.7 for a metal's p."}, "notes": ["Our DFT code projects the states on free atoms' orbitals, made orthogonal by Löwdin's method, and our own script averages over energy, so counts and shares are approximate.", "A shell's centre is the mean energy of the middle 80% of its filled states, over all its element's atoms, and its marks are the means around their 10% and 90% points. Its count includes its share of the bonds, so a formally empty shell has one too.", "Energies are from the Fermi level, and states are counted down to −17 eV. A shell may have gaps between its marks, so its centre is a mean and needn't be a level. Weight in a distant band can pull a mark far out, and the centre too.", "Densities of states are of both spins, and are converged to about 5%, except beside narrow peaks and in dips. Those at the Fermi level are averaged over about 0.1 eV, so beside a steep edge they take in its tail.", "The rest of the states lies in shells that aren't named, such as most elements' outer s, or in no orbital, as between the atoms. Most metals' empty p shells aren't projected on, so their neighbours' counts and shares take in part of that weight.", "The remaining notes are on the crystal's structure and ground state.", "r²SCAN can give a metal moments that are too large, or that the real one lacks, and can choose the wrong order."], "structure": {"cell": {"a": 4.37, "c": 20.333}, "sites": [["Ti", "6c", 0, 0, 0.2896], ["Ti", "6c", 0, 0, 0.4332], ["V", "6c", 0, 0, 0.1449], ["Mo", "3a", 0, 0, 0]], "relaxed_in": "r²SCAN", "starting_structure": "a calculated one from the Alexandria database"}, "values": {"filled_shells": {"Ti 3d": {"electrons_per_atom": 2.9, "centre_eV": -1.44, "lower_mark_eV": -2.8, "upper_mark_eV": -0.3}, "V 3d": {"electrons_per_atom": 3.9, "centre_eV": -1.4, "lower_mark_eV": -2.6, "upper_mark_eV": -0.5}, "Mo 4d": {"electrons_per_atom": 5.6, "centre_eV": -1.67, "lower_mark_eV": -3.0, "upper_mark_eV": -0.6}}, "states_at_the_fermi_level_per_eV_per_atom": 0.66, "mean_states_per_eV_per_atom_in_ranges_from_the_fermi_level": {"−1.5 to 0 eV": 1.47, "−0.3 to 0 eV": 0.93, "0 to 0.3 eV": 0.93, "0 to 1.5 eV": 0.94}, "shares_at_the_fermi_level_percent": {"Ti 3d": 53, "V 3d": 17, "Mo 4d": 7, "the rest": 23}, "states_at_the_fermi_level_per_eV_per_atom_of_its_element": {"Ti 3d": 0.61, "V 3d": 0.38, "Mo 4d": 0.34}}, "ground_state": {"method": "r²SCAN", "program": "our DFT code", "energy_above_hull_meV_per_atom": 28, "magnetic_order": "antiferromagnetic"}, "notes_on_the_results": {"notes": ["Within 1.5 eV of the Fermi level the density of states, per eV and atom and averaged over about 0.1 eV, is highest (1.97) at −1.05 eV. It stays above half of that from −1.68 to −0.18 eV, which reaches beyond those 1.5 eV. Within 1.5 eV of the Fermi level it is lowest (0.47) at +1.15 eV."]}, "run_times": {"this_property": ["Our DFT code, r²SCAN single point with density of states (7 atoms, 10×10×10 k-mesh, 18×18×18 k-mesh for the density of states, spin-polarised): 60 s on 16 vCPUs (AMD EPYC)."]}}